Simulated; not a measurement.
{"material": "Ni₃Si on InAlAs₂(110)", "family": "metallic compounds on III–V and II–VI semiconductors", "design": {"semiconductor": "InAlAs2", "face": "(110)", "contact": "Ni3Si"}, "name": "Ni₃Si on InAlAs₂(110)", "semiconductor": "InAlAs2", "semiconductor_face": "(110)", "contact": "Ni3Si", "contact_structure": "Cu₃Au type", "contact_space_group": "Pm-3m", "spin": "none, so any magnetic order is left out", "terminating_element": null, "segregated_element": null, "method": "Periodic cells of alternating semiconductor and contact, each with two interfaces and its own orientation of the contact, which takes the strain. The learned potential PET-MAD chose each cell's endings and arrangement. Our DFT code then relaxed all but the semiconductor's middle in r²SCAN (PAW, 480 eV). A barrier joins r²SCAN's Fermi level to the bulk's HSE06 band edges through the electrostatic potential in that middle, with spin–orbit coupling in the valence edge. It and the interface energy are means of the cell's two interfaces. The interface energy is against the bulk semiconductor and the strained contact, whose strain energy is the learned potential's, at the chemical potentials given, which are in the middle of any range that is left free, and against the pure element for any added atoms. That with no reservoir has each cell at the potentials that favour it least, of those that the two crystals allow with the difference between the two mixed elements held as given. A relaxation has settled once its forces are under 0.12 eV/Å and the next step promises under 0.03 eV, or once they are under 0.35 eV/Å and two steps have gained under 0.03 eV.", "check_against_measurements": {"summary": "This method failed its comparison with measurements on such contacts. Against 47 published barriers of cleanly laid contacts on III–V crystals, nearly all pure metals and two on an antimony-covered face, it was 0.30 eV off (root mean square), and 0.19 eV too low on average. The difference between two contacts on one crystal was 0.22 eV off, which is worse than the 0.17 eV of predicting none, though the difference between two semiconductors under one metal did beat that. These compounds, the ordered alloys and interface energies are unchecked. So these values are this method's, and aren't known to be a real contact's.", "properties": {}}, "notes": ["arsenic's chemical potential is against its layers as r²SCAN relaxed them, which lie much further apart than in grey arsenic", "every interface is clean and at 0 K; the search lets the outer 3 to 4 Å of each crystal mix, which for a reactive metal can take up most or all of the contact, as that may be only 11 Å thick", "the search is short and can miss the lowest arrangement, and the barriers have no image lowering or band bending", "the k-mesh is shifted to leave out the zone's centre, so states at a band's very edge aren't sampled; a negative barrier means that the Fermi level lies in the band, and its size is rough", "VASP supplied the band edges' small steps from the k-mesh to the true extrema, and the spin–orbit shift", "the two mixed elements' chemical potentials differ as the energies of formation of InAs and AlAs do, or as nearly as the contact allows", "InAlAs₂ is an ordered crystal, which stands for the alloy with equal parts"], "electron_barrier_eV": 0.48, "hole_barrier_eV": 0.88, "hse06_band_gap_eV": 1.36, "interface_energy_J_per_m2": 1.07, "interface_energy_with_no_reservoir_J_per_m2": 1.42, "values_are": "means over the cells", "cells_without_a_result": 0, "barrier_standard_error_eV": 0.1, "barrier_standard_error_is": "from the 0.14 eV by which such a contact's cells usually scatter", "chemical_potentials_against_the_elements_eV": {"In": -0.37, "Al": -0.85, "As": -0.37, "Ni": -0.29, "Si": -0.87}, "cells": [{"contact_face": "(100)", "contact_strains_percent": [4.2, -1.9], "area_angstrom2": 73.6, "formula": "Al20As39In18Ni84Si24", "electron_barrier_eV": 0.42, "hole_barrier_eV": 0.94, "interface_energy_J_per_m2": 0.97, "rough_electron_barriers_at_the_semiconductors_upper_and_lower_faces_from_the_field_in_its_middle_eV": [0.61, 0.24], "k_mesh": [4, 4, 1], "largest_force_eV_per_angstrom": 0.04, "relaxation_settled": true, "thickest_mixed_layer_angstrom": 0.0, "contact_atoms": 108, "contact_atoms_over_3.6_angstrom_from_the_semiconductors": 72, "structure_from_the_learned_potential": {"lattice_angstrom": [[4.156, 5.901, 0.0], [-8.311, 5.901, 0.0], [3.082, -1.542, 42.28]], "species": ["Ni", "Ni", "Ni", "Ni", "Ni", "Ni", "Si", "Si", "Si", "Si", "Si", "Si", "Ni", "Ni", "Ni", "Ni", "Ni", "Ni", "Ni", "Ni", "Ni", "Ni", "Ni", "Ni", "As", "As", "As", "Al", "Al", "Al", "As", "As", "As", "In", "In", "In", "Al", "Al", "Al", "As", "As", "As", "As", "As", "As", "In", "In", "In", "Al", "As", "Al", "As", "Al", "As", "As", "As", "As", "In", "In", "In", "Al", "As", "Al", "As", "Al", "As", "As", "As", "As", "In", "In", "In", "Al", "As", "Al", "As", "Al", "As", "As", "As", "As", "In", "In", "In", "Al", "Al", "Al", "As", "As", "As", "In", "As", "In", "As", "In", "Al", "Al", "As", "As", "As", "As", "Ni", "Ni", "Ni", "Ni", "Ni", "Ni", "Ni", "Ni", "Ni", "Ni", "Ni", "Ni", "Si", "Si", "Si", "Si", "Si", "Si", "Ni", "Ni", "Ni", "Ni", "Ni", "Ni", "Ni", "Ni", "Ni", "Ni", "Ni", "Ni", "Ni", "Ni", "Ni", "Ni", "Ni", "Ni", "Ni", "Ni", "Ni", "Ni", "Ni", "Ni", "Si", "Si", "Si", "Si", "Si", "Si", "Ni", "Ni", "Ni", "Ni", "Ni", "Ni", "Ni", "Ni", "Ni", "Ni", "Ni", "Ni", "Ni", "Ni", "Ni", "Ni", "Ni", "Ni", "Si", "Si", "Si", "Si", "Si", "Si", "Ni", "Ni", "Ni", "Ni", "Ni", "Ni", "Ni", "Ni", "Ni", "Ni", "Ni", "Ni"], "cartesian_positions_angstrom": [[-1.437, 3.022, -15.019], [-6.96, 7.069, -15.022], [-2.119, 7.988, -15.013], [0.612, 6.038, -15.019], [-4.244, 5.093, -15.011], [-4.902, 9.975, -15.004], [-1.796, 5.556, -14.95], [3.051, 6.534, -14.951], [0.284, 8.478, -14.943], [1.008, 3.57, -14.939], [-2.468, 10.468, -14.942], [-4.563, 7.543, -14.928], [-0.42, 4.529, -13.349], [-2.87, 4.081, -13.354], [-3.836, 11.49, -13.344], [2.014, 5.065, -13.302], [-1.093, 9.485, -13.299], [-3.526, 9.023, -13.285], [-3.18, 6.536, -13.286], [1.633, 7.454, -13.278], [-5.584, 6.064, -13.276], [-5.917, 8.545, -13.229], [-0.723, 6.974, -13.244], [-0.031, 2.086, -13.261], [-1.541, 3.044, -11.873], [-2.128, 7.987, -11.794], [-6.902, 7.047, -11.709], [-4.209, 5.098, -11.672], [-4.826, 10.216, -11.663], [0.582, 5.796, -11.604], [0.196, 4.759, -9.314], [-4.263, 10.259, -9.283], [-4.19, 4.584, -9.283], [-6.397, 8.616, -9.415], [-2.085, 8.826, -9.276], [-1.952, 3.237, -9.257], [-4.216, 11.743, -7.282], [-4.172, 5.926, -7.231], [0.086, 5.965, -7.211], [2.137, 7.334, -7.341], [-6.299, 7.165, -7.261], [-2.054, 7.204, -7.257], [-4.156, 4.554, -5.194], [-4.156, 10.455, -5.194], [0.0, 4.554, -5.194], [-2.078, 8.852, -5.194], [2.078, 2.951, -5.194], [-2.078, 2.951, -5.194], [-4.156, 5.901, -3.117], [-2.078, 7.249, -3.117], [4.156, 5.901, -3.117], [-6.233, 7.249, -3.117], [0.0, 5.901, -3.117], [2.078, 7.249, -3.117], [-4.156, 4.554, -1.039], [-4.156, 10.455, -1.039], [0.0, 4.554, -1.039], [-2.078, 8.852, -1.039], [2.078, 2.951, -1.039], [-2.078, 2.951, -1.039], [-4.156, 5.901, 1.039], [-2.078, 7.249, 1.039], [4.156, 5.901, 1.039], [-6.233, 7.249, 1.039], [0.0, 5.901, 1.039], [2.078, 7.249, 1.039], [-4.156, 4.554, 3.117], [-4.156, 10.455, 3.117], [0.0, 4.554, 3.117], [-2.078, 8.852, 3.117], [-6.233, 8.852, 3.117], [-2.078, 2.951, 3.117], [-4.156, 5.901, 5.194], [-2.078, 7.249, 5.194], [4.156, 5.901, 5.194], [-6.233, 7.249, 5.194], [0.0, 5.901, 5.194], [2.078, 7.249, 5.194], [-4.192, 10.426, 7.259], [-0.009, 4.545, 7.274], [-4.112, 4.575, 7.278], [-2.05, 8.903, 7.234], [-6.265, 8.826, 7.27], [-2.089, 2.878, 7.34], [-4.128, 6.004, 9.303], [-4.266, 11.794, 9.305], [-0.018, 5.813, 9.4], [-2.009, 7.284, 9.323], [-6.308, 7.164, 9.326], [2.058, 7.301, 9.575], [-1.281, 3.656, 11.018], [-4.312, 10.274, 11.264], [-1.933, 9.028, 11.251], [-3.884, 4.647, 11.298], [1.699, 2.935, 11.32], [-3.907, 5.43, 13.623], [-4.541, 10.546, 13.653], [1.017, 6.405, 13.699], [-6.619, 7.465, 13.739], [-1.193, 3.539, 13.79], [-1.889, 8.444, 13.834], [-0.419, 7.433, 15.237], [-0.084, 4.994, 15.253], [-5.265, 6.467, 15.261], [-2.177, 2.03, 15.257], [0.263, 2.539, 15.259], [-2.884, 6.945, 15.273], [-5.617, 8.955, 15.273], [2.345, 5.489, 15.303], [-7.697, 6.007, 15.309], [-2.542, 4.515, 15.321], [-4.947, 4.011, 15.319], [-3.238, 9.454, 15.329], [-1.475, 5.981, 16.933], [-4.251, 7.953, 16.938], [1.302, 4.014, 16.935], [-3.552, 3.022, 16.939], [-6.32, 5.009, 16.946], [-0.783, 1.072, 16.946], [0.929, 6.481, 17.001], [-1.112, 3.504, 17.006], [-6.66, 7.475, 17.015], [-3.917, 5.51, 17.011], [-1.811, 8.4, 17.015], [-4.602, 10.422, 17.021], [-2.517, 4.502, 18.684], [0.257, 2.537, 18.71], [-5.291, 6.475, 18.716], [-0.437, 7.45, 18.717], [2.325, 5.496, 18.703], [-3.203, 9.421, 18.692], [-4.941, 4.01, 18.684], [-2.172, 2.044, 18.693], [-7.709, 5.984, 18.698], [-2.865, 6.961, 18.704], [-0.093, 4.995, 18.689], [-5.629, 8.935, 18.702], [-3.898, 5.478, 20.418], [-1.136, 3.523, 20.415], [-6.675, 7.456, 20.424], [-1.825, 8.442, 20.419], [0.946, 6.467, 20.424], [-4.591, 10.406, 20.417], [-3.553, 3.03, 20.411], [-0.783, 1.061, 20.415], [-6.322, 4.995, 20.413], [-1.474, 5.976, 20.414], [1.296, 4.015, 20.413], [-4.244, 7.948, 20.416], [-2.513, 4.5, 22.143], [0.25, 2.535, 22.133], [-5.29, 6.47, 22.137], [-0.441, 7.453, 22.135], [2.332, 5.484, 22.141], [-3.209, 9.418, 22.138], [-4.939, 4.009, 22.137], [-2.172, 2.043, 22.137], [-7.712, 5.975, 22.142], [-2.862, 6.961, 22.137], [-0.091, 4.991, 22.141], [-5.635, 8.927, 22.135], [-3.903, 5.485, 23.848], [-1.124, 3.507, 23.863], [-6.683, 7.459, 23.857], [-1.816, 8.44, 23.859], [0.942, 6.475, 23.854], [-4.596, 10.387, 23.856], [-3.551, 3.027, 23.866], [-0.785, 1.06, 23.861], [-6.321, 4.991, 23.862], [-1.472, 5.979, 23.859], [1.294, 4.004, 23.868], [-4.247, 7.945, 23.86], [-2.523, 4.507, 25.557], [0.252, 2.53, 25.606], [-5.285, 6.461, 25.553], [-0.43, 7.454, 25.584], [2.324, 5.475, 25.554], [-3.21, 9.417, 25.579], [-4.936, 4.014, 25.591], [-2.167, 2.039, 25.59], [-7.72, 5.966, 25.564], [-2.854, 6.966, 25.565], [-0.099, 4.995, 25.577], [-5.638, 8.91, 25.594]]}, "structure_relaxed_in_r2scan": {"lattice_angstrom": [[4.156, 5.901, 0.0], [-8.311, 5.901, 0.0], [3.078, -1.544, 42.281]], "species": ["Ni", "Ni", "Ni", "Ni", "Ni", "Ni", "Si", "Si", "Si", "Si", "Si", "Si", "Ni", "Ni", "Ni", "Ni", "Ni", "Ni", "Ni", "Ni", "Ni", "Ni", "Ni", "Ni", "As", "As", "As", "Al", "Al", "Al", "As", "As", "As", "In", "In", "In", "Al", "Al", "Al", "As", "As", "As", "As", "As", "As", "In", "In", "In", "Al", "As", "Al", "As", "Al", "As", "As", "As", "As", "In", "In", "In", "Al", "As", "Al", "As", "Al", "As", "As", "As", "As", "In", "In", "In", "Al", "As", "Al", "As", "Al", "As", "As", "As", "As", "In", "In", "In", "Al", "Al", "Al", "As", "As", "As", "In", "As", "In", "As", "In", "Al", "Al", "As", "As", "As", "As", "Ni", "Ni", "Ni", "Ni", "Ni", "Ni", "Ni", "Ni", "Ni", "Ni", "Ni", "Ni", "Si", "Si", "Si", "Si", "Si", "Si", "Ni", "Ni", "Ni", "Ni", "Ni", "Ni", "Ni", "Ni", "Ni", "Ni", "Ni", "Ni", "Ni", "Ni", "Ni", "Ni", "Ni", "Ni", "Ni", "Ni", "Ni", "Ni", "Ni", "Ni", "Si", "Si", "Si", "Si", "Si", "Si", "Ni", "Ni", "Ni", "Ni", "Ni", "Ni", "Ni", "Ni", "Ni", "Ni", "Ni", "Ni", "Ni", "Ni", "Ni", "Ni", "Ni", "Ni", "Si", "Si", "Si", "Si", "Si", "Si", "Ni", "Ni", "Ni", "Ni", "Ni", "Ni", "Ni", "Ni", "Ni", "Ni", "Ni", "Ni"], "cartesian_positions_angstrom": [[-1.428, 3.01, -15.027], [-6.959, 7.09, -15.031], [-2.118, 7.988, -15.028], [0.606, 6.049, -15.022], [-4.238, 5.101, -15.013], [-4.882, 9.976, -15.003], [-1.796, 5.563, -14.945], [3.052, 6.53, -14.943], [0.287, 8.477, -14.941], [1.01, 3.583, -14.929], [-2.467, 10.478, -14.937], [-4.554, 7.535, -14.929], [-0.427, 4.529, -13.338], [-2.868, 4.088, -13.352], [-3.832, 11.514, -13.331], [2.017, 5.063, -13.298], [-1.086, 9.485, -13.3], [-3.515, 9.033, -13.285], [-3.176, 6.542, -13.268], [1.64, 7.457, -13.268], [-5.578, 6.058, -13.265], [-5.898, 8.542, -13.235], [-0.72, 6.976, -13.239], [-0.019, 2.103, -13.249], [-1.552, 3.042, -11.874], [-2.117, 7.998, -11.811], [-6.876, 7.075, -11.713], [-4.206, 5.082, -11.682], [-4.813, 10.22, -11.685], [0.584, 5.804, -11.627], [0.2, 4.78, -9.326], [-4.29, 10.221, -9.284], [-4.21, 4.579, -9.282], [-6.429, 8.609, -9.41], [-2.097, 8.807, -9.295], [-1.951, 3.264, -9.267], [-4.232, 11.728, -7.302], [-4.18, 5.923, -7.244], [0.084, 5.969, -7.221], [2.136, 7.348, -7.344], [-6.313, 7.162, -7.247], [-2.062, 7.206, -7.249], [-4.156, 4.554, -5.194], [-4.156, 10.455, -5.194], [0.0, 4.554, -5.194], [-2.078, 8.852, -5.194], [2.078, 2.951, -5.194], [-2.078, 2.951, -5.194], [-4.156, 5.901, -3.117], [-2.078, 7.249, -3.117], [4.156, 5.901, -3.117], [-6.233, 7.249, -3.117], [0.0, 5.901, -3.117], [2.078, 7.249, -3.117], [-4.156, 4.554, -1.039], [-4.156, 10.455, -1.039], [0.0, 4.554, -1.039], [-2.078, 8.852, -1.039], [2.078, 2.951, -1.039], [-2.078, 2.951, -1.039], [-4.156, 5.901, 1.039], [-2.078, 7.249, 1.039], [4.156, 5.901, 1.039], [-6.233, 7.249, 1.039], [0.0, 5.901, 1.039], [2.078, 7.249, 1.039], [-4.156, 4.554, 3.117], [-4.156, 10.455, 3.117], [0.0, 4.554, 3.117], [-2.078, 8.852, 3.117], [-6.233, 8.852, 3.117], [-2.078, 2.951, 3.117], [-4.156, 5.901, 5.194], [-2.078, 7.249, 5.194], [4.156, 5.901, 5.194], [-6.233, 7.249, 5.194], [0.0, 5.901, 5.194], [2.078, 7.249, 5.194], [-4.197, 10.433, 7.251], [-0.023, 4.533, 7.24], [-4.112, 4.572, 7.268], [-2.056, 8.907, 7.244], [-6.268, 8.827, 7.278], [-2.095, 2.862, 7.363], [-4.146, 5.994, 9.309], [-4.279, 11.787, 9.318], [-0.04, 5.84, 9.351], [-2.036, 7.293, 9.32], [-6.317, 7.158, 9.307], [2.052, 7.312, 9.606], [-1.27, 3.734, 11.022], [-4.312, 10.253, 11.261], [-1.933, 9.022, 11.265], [-3.889, 4.637, 11.3], [1.732, 2.88, 11.358], [-3.925, 5.434, 13.632], [-4.54, 10.536, 13.664], [1.016, 6.418, 13.712], [-6.615, 7.45, 13.765], [-1.18, 3.535, 13.788], [-1.881, 8.442, 13.847], [-0.411, 7.431, 15.245], [-0.082, 4.998, 15.252], [-5.261, 6.457, 15.272], [-2.174, 2.034, 15.258], [0.262, 2.545, 15.252], [-2.876, 6.941, 15.263], [-5.62, 8.953, 15.267], [2.346, 5.489, 15.295], [-7.7, 6.011, 15.3], [-2.537, 4.512, 15.296], [-4.942, 4.004, 15.31], [-3.24, 9.453, 15.322], [-1.475, 5.969, 16.932], [-4.251, 7.949, 16.938], [1.297, 4.013, 16.935], [-3.546, 3.024, 16.94], [-6.324, 5.006, 16.943], [-0.784, 1.071, 16.943], [0.928, 6.482, 17.005], [-1.106, 3.502, 17.016], [-6.672, 7.486, 17.022], [-3.9, 5.498, 17.008], [-1.808, 8.395, 17.022], [-4.595, 10.416, 17.018], [-2.514, 4.501, 18.698], [0.259, 2.538, 18.74], [-5.286, 6.472, 18.71], [-0.434, 7.45, 18.738], [2.328, 5.495, 18.706], [-3.199, 9.42, 18.702], [-4.936, 4.011, 18.686], [-2.17, 2.043, 18.698], [-7.709, 5.982, 18.696], [-2.864, 6.956, 18.707], [-0.091, 4.997, 18.694], [-5.625, 8.938, 18.705], [-3.899, 5.479, 20.425], [-1.139, 3.529, 20.421], [-6.663, 7.446, 20.43], [-1.825, 8.444, 20.424], [0.955, 6.462, 20.435], [-4.591, 10.41, 20.42], [-3.555, 3.029, 20.412], [-0.782, 1.059, 20.417], [-6.323, 4.994, 20.412], [-1.475, 5.977, 20.416], [1.295, 4.014, 20.415], [-4.244, 7.946, 20.412], [-2.509, 4.501, 22.147], [0.251, 2.535, 22.126], [-5.287, 6.471, 22.145], [-0.441, 7.455, 22.134], [2.338, 5.483, 22.15], [-3.207, 9.419, 22.134], [-4.938, 4.011, 22.138], [-2.169, 2.046, 22.137], [-7.71, 5.973, 22.144], [-2.862, 6.963, 22.137], [-0.09, 4.991, 22.145], [-5.633, 8.928, 22.134], [-3.898, 5.484, 23.845], [-1.118, 3.503, 23.862], [-6.69, 7.467, 23.852], [-1.818, 8.448, 23.855], [0.942, 6.481, 23.846], [-4.588, 10.378, 23.854], [-3.552, 3.028, 23.869], [-0.788, 1.061, 23.865], [-6.321, 4.991, 23.865], [-1.474, 5.981, 23.862], [1.294, 4.003, 23.871], [-4.25, 7.946, 23.865], [-2.521, 4.512, 25.552], [0.255, 2.531, 25.609], [-5.284, 6.465, 25.53], [-0.428, 7.458, 25.568], [2.326, 5.478, 25.533], [-3.207, 9.419, 25.587], [-4.935, 4.016, 25.596], [-2.164, 2.045, 25.593], [-7.722, 5.963, 25.559], [-2.848, 6.978, 25.565], [-0.098, 4.994, 25.569], [-5.637, 8.912, 25.597]]}}, {"contact_face": "(110)", "contact_strains_percent": [-1.7, -2.1], "area_angstrom2": 49.0, "formula": "Al14As26In12Ni51Si15", "electron_barrier_eV": 0.54, "hole_barrier_eV": 0.82, "interface_energy_J_per_m2": 1.16, "k_mesh": [4, 4, 1], "largest_force_eV_per_angstrom": 0.036, "relaxation_settled": true, "thickest_mixed_layer_angstrom": 0.0, "contact_atoms": 66, "contact_atoms_over_3.6_angstrom_from_the_semiconductors": 42, "structure_from_the_learned_potential": {"lattice_angstrom": [[0.0, 5.901, 0.0], [-8.311, 0.0, 0.0], [1.384, -1.987, 40.509]], "species": ["Ni", "Ni", "Ni", "Ni", "Ni", "Ni", "Si", "Ni", "Si", "Ni", "Ni", "Si", "Ni", "Ni", "Ni", "Ni", "Ni", "Ni", "Al", "As", "Al", "As", "As", "As", "In", "In", "Al", "Al", "As", "As", "As", "As", "In", "In", "Al", "As", "Al", "As", "As", "As", "In", "In", "Al", "As", "Al", "As", "As", "As", "In", "In", "Al", "As", "Al", "As", "As", "As", "In", "In", "Al", "Al", "As", "As", "As", "In", "As", "In", "Al", "As", "Al", "As", "Ni", "Ni", "Ni", "Ni", "Ni", "Ni", "Si", "Ni", "Ni", "Ni", "Si", "Si", "Ni", "Ni", "Ni", "Ni", "Ni", "Ni", "Ni", "Ni", "Ni", "Si", "Si", "Si", "Ni", "Ni", "Ni", "Ni", "Ni", "Ni", "Ni", "Ni", "Ni", "Si", "Si", "Si", "Ni", "Ni", "Ni", "Ni", "Ni", "Ni", "Ni", "Ni", "Ni", "Si", "Si", "Si"], "cartesian_positions_angstrom": [[-5.166, 3.6, -15.513], [-1.03, 3.599, -15.514], [-2.372, 5.573, -15.487], [-6.537, 5.56, -15.468], [-7.963, 1.628, -15.454], [-3.778, 1.636, -15.467], [-1.723, 1.628, -14.334], [-5.88, 1.658, -14.268], [-4.434, 5.567, -14.269], [-0.279, 5.513, -14.215], [-3.114, 3.634, -14.226], [-7.269, 3.615, -14.138], [-1.064, 3.523, -13.035], [-5.211, 3.61, -13.026], [-2.344, 5.63, -12.952], [-6.46, 5.628, -12.932], [-3.792, 1.619, -12.917], [-7.968, 1.597, -12.895], [-0.235, 5.372, -11.703], [-5.88, 1.739, -11.71], [-4.368, 5.386, -11.613], [-1.755, 1.738, -11.631], [-8.301, 4.587, -9.355], [-4.152, 4.578, -9.302], [-6.238, 2.973, -9.345], [-2.069, 2.994, -9.272], [-8.301, 5.898, -7.261], [-4.16, 5.917, -7.242], [-6.239, 1.346, -7.29], [-2.071, 1.327, -7.27], [-4.156, 4.554, -5.194], [0.0, 4.554, -5.194], [-6.233, 2.951, -5.194], [-2.078, 2.951, -5.194], [-4.156, 0.0, -3.117], [-6.233, 1.348, -3.117], [0.0, 0.0, -3.117], [-2.078, 1.348, -3.117], [-4.156, 4.554, -1.039], [0.0, 4.554, -1.039], [-6.233, 2.951, -1.039], [-2.078, 2.951, -1.039], [-4.156, 0.0, 1.039], [-6.233, 1.348, 1.039], [0.0, 0.0, 1.039], [-2.078, 1.348, 1.039], [-4.156, 4.554, 3.117], [0.0, 4.554, 3.117], [-6.233, 2.951, 3.117], [-2.078, 2.951, 3.117], [-4.156, 0.0, 5.194], [-6.233, 1.348, 5.194], [0.0, 0.0, 5.194], [-2.078, 1.348, 5.194], [-8.314, 4.543, 7.268], [-4.153, 4.548, 7.277], [-6.231, 2.951, 7.264], [-2.082, 2.945, 7.272], [-8.32, 5.91, 9.314], [-4.15, 5.898, 9.34], [-6.234, 1.324, 9.345], [-2.085, 1.341, 9.37], [-8.31, 4.57, 11.376], [-6.227, 2.988, 11.347], [-4.15, 4.581, 11.428], [-2.084, 2.969, 11.422], [-0.222, 5.381, 13.687], [-5.918, 1.724, 13.704], [-4.399, 5.36, 13.777], [-1.731, 1.725, 13.784], [-3.82, 1.581, 14.972], [-7.951, 1.605, 14.991], [-2.314, 5.611, 15.009], [-6.508, 5.612, 15.03], [-1.052, 3.598, 15.102], [-5.222, 3.51, 15.111], [-3.114, 3.599, 16.213], [-4.439, 5.499, 16.293], [-7.269, 3.613, 16.306], [-1.728, 1.643, 16.34], [-0.281, 5.548, 16.342], [-5.881, 1.61, 16.413], [-3.808, 1.611, 17.529], [-7.939, 1.615, 17.541], [-2.382, 5.544, 17.543], [-6.53, 5.555, 17.565], [-5.184, 3.583, 17.59], [-1.012, 3.58, 17.588], [-3.095, 3.579, 18.783], [-0.311, 5.55, 18.806], [-5.866, 1.615, 18.83], [-1.712, 1.612, 18.791], [-7.249, 3.583, 18.797], [-4.46, 5.551, 18.796], [-1.019, 3.583, 20.056], [-6.552, 5.547, 20.057], [-3.778, 1.613, 20.036], [-7.946, 1.618, 20.043], [-5.162, 3.581, 20.064], [-2.398, 5.546, 20.04], [-1.708, 1.609, 21.29], [-7.245, 3.583, 21.295], [-4.474, 5.549, 21.292], [-0.318, 5.548, 21.288], [-5.86, 1.615, 21.304], [-3.088, 3.582, 21.286], [-7.934, 1.613, 22.522], [-5.166, 3.582, 22.548], [-2.405, 5.549, 22.536], [-6.546, 5.548, 22.547], [-3.79, 1.618, 22.524], [-1.013, 3.574, 22.533], [-0.324, 5.546, 23.752], [-5.866, 1.611, 23.801], [-3.082, 3.583, 23.78], [-7.23, 3.582, 23.789], [-4.481, 5.547, 23.794], [-1.71, 1.613, 23.788]]}, "structure_relaxed_in_r2scan": {"lattice_angstrom": [[0.0, 5.901, 0.0], [-8.311, 0.0, 0.0], [1.391, -1.995, 40.523]], "species": ["Ni", "Ni", "Ni", "Ni", "Ni", "Ni", "Si", "Ni", "Si", "Ni", "Ni", "Si", "Ni", "Ni", "Ni", "Ni", "Ni", "Ni", "Al", "As", "Al", "As", "As", "As", "In", "In", "Al", "Al", "As", "As", "As", "As", "In", "In", "Al", "As", "Al", "As", "As", "As", "In", "In", "Al", "As", "Al", "As", "As", "As", "In", "In", "Al", "As", "Al", "As", "As", "As", "In", "In", "Al", "Al", "As", "As", "As", "In", "As", "In", "Al", "As", "Al", "As", "Ni", "Ni", "Ni", "Ni", "Ni", "Ni", "Si", "Ni", "Ni", "Ni", "Si", "Si", "Ni", "Ni", "Ni", "Ni", "Ni", "Ni", "Ni", "Ni", "Ni", "Si", "Si", "Si", "Ni", "Ni", "Ni", "Ni", "Ni", "Ni", "Ni", "Ni", "Ni", "Si", "Si", "Si", "Ni", "Ni", "Ni", "Ni", "Ni", "Ni", "Ni", "Ni", "Ni", "Si", "Si", "Si"], "cartesian_positions_angstrom": [[-5.184, 3.612, -15.537], [-1.033, 3.614, -15.537], [-2.38, 5.587, -15.498], [-6.548, 5.552, -15.463], [-7.966, 1.647, -15.46], [-3.777, 1.651, -15.475], [-1.728, 1.634, -14.334], [-5.875, 1.659, -14.308], [-4.438, 5.585, -14.275], [-0.292, 5.534, -14.225], [-3.131, 3.65, -14.226], [-7.292, 3.627, -14.097], [-1.09, 3.523, -13.054], [-5.216, 3.608, -13.058], [-2.355, 5.632, -12.954], [-6.451, 5.64, -12.944], [-3.784, 1.648, -12.93], [-7.97, 1.605, -12.928], [-0.219, 5.343, -11.719], [-5.893, 1.759, -11.739], [-4.368, 5.355, -11.627], [-1.738, 1.728, -11.639], [-8.288, 4.575, -9.361], [-4.146, 4.562, -9.295], [-6.225, 2.952, -9.356], [-2.059, 2.984, -9.291], [-8.303, 5.898, -7.274], [-4.159, 5.915, -7.251], [-6.236, 1.349, -7.28], [-2.073, 1.336, -7.266], [-4.156, 4.554, -5.194], [0.0, 4.554, -5.194], [-6.233, 2.951, -5.194], [-2.078, 2.951, -5.194], [-4.156, 0.0, -3.117], [-6.233, 1.348, -3.117], [0.0, 0.0, -3.117], [-2.078, 1.348, -3.117], [-4.156, 4.554, -1.039], [0.0, 4.554, -1.039], [-6.233, 2.951, -1.039], [-2.078, 2.951, -1.039], [-4.156, 0.0, 1.039], [-6.233, 1.348, 1.039], [0.0, 0.0, 1.039], [-2.078, 1.348, 1.039], [-4.156, 4.554, 3.117], [0.0, 4.554, 3.117], [-6.233, 2.951, 3.117], [-2.078, 2.951, 3.117], [-4.156, 0.0, 5.194], [-6.233, 1.348, 5.194], [0.0, 0.0, 5.194], [-2.078, 1.348, 5.194], [-8.313, 4.538, 7.255], [-4.154, 4.546, 7.268], [-6.228, 2.948, 7.27], [-2.082, 2.942, 7.278], [-8.315, 5.902, 9.314], [-4.15, 5.89, 9.346], [-6.231, 1.327, 9.338], [-2.081, 1.336, 9.358], [-8.301, 4.553, 11.362], [-6.216, 2.972, 11.365], [-4.134, 4.565, 11.431], [-2.069, 2.943, 11.431], [-0.213, 5.341, 13.695], [-5.893, 1.708, 13.709], [-4.377, 5.326, 13.79], [-1.738, 1.743, 13.81], [-3.813, 1.584, 14.998], [-7.937, 1.629, 15.0], [-2.296, 5.618, 15.014], [-6.512, 5.61, 15.027], [-1.054, 3.591, 15.13], [-5.242, 3.503, 15.125], [-3.131, 3.607, 16.166], [-4.446, 5.513, 16.297], [-7.28, 3.627, 16.3], [-1.718, 1.638, 16.375], [-0.279, 5.562, 16.342], [-5.881, 1.611, 16.405], [-3.806, 1.627, 17.527], [-7.93, 1.625, 17.54], [-2.388, 5.531, 17.535], [-6.532, 5.562, 17.572], [-5.182, 3.591, 17.61], [-1.024, 3.587, 17.607], [-3.101, 3.583, 18.807], [-0.314, 5.562, 18.804], [-5.865, 1.619, 18.833], [-1.718, 1.618, 18.794], [-7.255, 3.588, 18.786], [-4.459, 5.559, 18.792], [-1.014, 3.597, 20.072], [-6.556, 5.549, 20.059], [-3.781, 1.614, 20.033], [-7.946, 1.628, 20.039], [-5.17, 3.579, 20.078], [-2.397, 5.554, 20.04], [-1.708, 1.616, 21.291], [-7.246, 3.585, 21.305], [-4.474, 5.553, 21.293], [-0.32, 5.553, 21.29], [-5.862, 1.617, 21.315], [-3.09, 3.586, 21.284], [-7.941, 1.612, 22.518], [-5.166, 3.59, 22.563], [-2.403, 5.555, 22.542], [-6.548, 5.549, 22.55], [-3.787, 1.629, 22.519], [-1.015, 3.576, 22.545], [-0.321, 5.551, 23.758], [-5.872, 1.611, 23.788], [-3.082, 3.593, 23.79], [-7.228, 3.588, 23.802], [-4.484, 5.552, 23.798], [-1.715, 1.617, 23.806]]}}], "notes_on_the_results": {"notes": ["the search could add or remove atoms at the chemical potentials given, as if from a reservoir, and the interface energy includes what that gained; had the two crystals been their only source, with pure elements left over or the alloy's proportions shifted, the same cells would give 1.42 J/m², or less if those elements reacted in turn"]}, "run_times": ["structure search with the learned potential PET-MAD, 3 runs (118 to 185 atoms): 610 to 1,147 s each on 16 vCPUs (AMD EPYC).", "r²SCAN relaxation in our DFT code, 2 runs (118 to 185 atoms): 119 to 314 s each on 16 vCPUs (AMD EPYC).", "r²SCAN single point in our DFT code (185 atoms): 993 s on 60 vCPUs (AMD EPYC).", "r²SCAN single point in our DFT code (118 atoms): 228 s on 16 vCPUs (Intel Xeon)."]}